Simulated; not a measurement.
{"material": "amorphous Ge₁₆Se₅₀Te₃₄", "nominal_atomic_percent": {"Ge": 16.0, "Se": 50.0, "Te": 34.0}, "how_its_cells_were_made": "A learned potential (a NEP) cooled 6 melts of about 100 atoms (starting temperature 1200 K) at 0.7 K/ps, under 0.3 GPa, and another, PET-MAD, annealed them. VASP, in r²SCAN+rVV10 without spin, then relaxed each glass's atoms and volume at 0 K. The melts were cooled under a load, which was chosen to bring six trial glasses near their measured densities. So fast a quench leaves more disorder than a real glass has, and the composition may really crystallise or unmix.", "cell": "Number 2 of 6. One cell's values scatter about the glass's.", "atoms_in_the_cell": {"Ge": 16, "Se": 50, "Te": 34}, "structure": {"method": "A learned potential's quench, last relaxed in r²SCAN+rVV10 by our DFT code.", "cubic_cell_side_angstrom": 14.766, "positions_angstrom": {"Ge": [[13.2, 7.31, 6.8], [2.04, 12.97, 9.88], [3.8, 5.14, 8.63], [11.93, 3.97, 6.42], [5.45, 7.22, 10.73], [13.26, 3.57, 11.06], [1.6, 6.83, 1.44], [1.11, 2.26, 13.31], [0.14, 3.2, 1.97], [9.87, 4.94, 3.44], [0.61, 6.35, 9.55], [2.39, 9.38, 10.93], [13.98, 5.27, 14.06], [7.41, 2.97, 1.01], [6.46, 5.56, 3.21], [4.99, 7.79, 1.73]], "Se": [[14.12, 2.07, 3.86], [13.9, 13.34, 2.01], [4.54, 6.75, 3.86], [3.94, 13.88, 8.84], [7.98, 0.76, 4.4], [0.32, 3.97, 9.63], [1.19, 10.78, 9.44], [8.2, 0.7, 0.75], [10.85, 3.06, 4.51], [4.35, 9.02, 9.6], [1.52, 4.93, 2.87], [12.48, 5.52, 12.2], [14.4, 7.41, 0.23], [0.94, 0.19, 7.22], [1.16, 7.48, 11.59], [1.34, 1.49, 0.77], [7.05, 2.72, 7.24], [7.19, 6.33, 9.37], [0.18, 14.34, 9.4], [4.04, 5.32, 10.97], [2.12, 6.61, 7.78], [8.14, 5.69, 4.87], [7.52, 14.21, 9.95], [5.87, 3.28, 2.8], [3.87, 13.6, 1.0], [13.66, 1.79, 12.57], [6.35, 7.87, 12.82], [1.38, 4.62, 13.36], [12.7, 1.96, 7.44], [12.92, 3.89, 0.89], [3.52, 6.97, 0.03], [2.69, 1.36, 11.86], [12.76, 11.7, 6.82], [5.69, 6.07, 7.5], [12.87, 10.75, 12.62], [14.71, 9.0, 6.09], [13.82, 5.27, 5.8], [7.08, 6.75, 1.26], [8.93, 11.97, 6.0], [5.04, 9.97, 6.08], [0.11, 13.31, 13.12], [11.7, 14.54, 10.7], [6.14, 3.88, 13.93], [5.52, 11.4, 11.72], [10.58, 4.9, 8.17], [13.38, 7.51, 9.14], [9.34, 4.36, 1.18], [3.32, 2.84, 8.18], [1.82, 8.88, 2.68], [11.51, 6.61, 2.92]], "Te": [[10.05, 12.42, 9.97], [10.16, 12.34, 0.43], [11.16, 2.59, 9.44], [6.76, 2.46, 11.93], [9.43, 9.68, 0.24], [10.65, 0.76, 1.65], [4.23, 13.94, 5.32], [10.83, 13.25, 7.03], [0.43, 11.78, 0.38], [12.01, 11.72, 2.45], [14.22, 9.14, 3.61], [7.69, 0.25, 6.97], [3.13, 11.4, 5.26], [14.73, 13.44, 5.32], [5.67, 14.26, 2.96], [9.98, 8.82, 10.9], [10.52, 8.67, 4.03], [5.33, 10.37, 1.97], [1.63, 0.72, 4.25], [6.15, 12.28, 9.25], [9.87, 13.82, 3.88], [6.99, 12.63, 13.31], [12.39, 10.85, 10.06], [6.83, 9.99, 4.17], [8.56, 6.76, 12.25], [2.64, 13.32, 12.5], [9.46, 3.03, 12.22], [10.33, 0.44, 12.74], [5.35, 14.74, 14.07], [11.67, 8.74, 13.6], [8.43, 10.1, 8.87], [10.68, 7.9, 6.68], [4.76, 2.76, 6.1], [2.73, 10.41, 13.29]]}}, "density": {"method": "The volume that VASP's r²SCAN+rVV10 gave after the learned potential's quench.", "known_error": "It was about 4% under the measured density in 32 chalcogenide glasses and films.", "g_per_cm3": 4.87}, "thermal_conductivity": {"method": "Calculated by the harmonic theory of Allen and Feldman, in r²SCAN+rVV10 without spin, by our plane-wave PAW DFT code. That relaxed the cell's atoms again at its volume, to 0.003 eV/Å, and found its force constants by perturbation theory, at 300 eV and Γ. They were interpolated to 4×4×4 wavevectors, with the long-ranged forces of the Born charges. A mode's diffusivity sums its couplings to the others by the heat flux, and we gave that sum's delta function a Gaussian's standard deviation of 0.33 meV, which is four spacings of the lower half of the modes. The modes have Bose–Einstein statistics, and the structure is frozen at every temperature. Anharmonicity, the long free paths of sound waves, any electrons' heat and a film's interfaces are left out.", "known_error": "It usually reads low, and it failed its check on changes. For about 35 chalcogenide glasses and films at room temperature, it gave a median of about 0.75 of the measured value, and 0.6 to 1.15 for eight in ten. Most bulk selenides read about 0.7, as did Ge₂Sb₂Te₅, the best-measured film, while one laboratory's films and two Te-rich glasses mostly read high. It followed the changes among bulk Ge–Ga–Se glasses, but among like tellurides it did worse than assuming none. Other temperatures are unchecked, and many such glasses soften or crystallise below 600 K.", "at_300_k_w_per_m_k": 0.139, "along_x_y_and_z_at_300_k_w_per_m_k": [0.142, 0.128, 0.147], "by_temperature_w_per_m_k": {"100 K": 0.129, "150 K": 0.135, "200 K": 0.137, "250 K": 0.139, "300 K": 0.139, "400 K": 0.14, "500 K": 0.14, "600 K": 0.14}}, "dielectric_response": {"method": "Perturbation theory in r²SCAN+rVV10 by our DFT code, on one shifted k-point, with the ions' part from the harmonic modes at Γ. One soft mode can dominate that part in a cell.", "known_error": "These weren't checked against measurements, and defect levels in a quenched cell's gap can inflate them. In 99 chalcogenide cells the electronic constant was a median 6% above that of a method in VASP, and the static one 9%. In this cell, the program warned that the k-points may be too few for this response.", "electronic_dielectric_constant": 10.7, "static_dielectric_constant": 18.1, "mean_born_charges_e": {"Ge": 2.68, "Se": -1.25, "Te": 0.58}}, "run_times": ["r²SCAN+rVV10 relaxation, perturbation theory with a field and Allen–Feldman sums in our DFT code (100 atoms): 1,357 s on 16 vCPUs (AMD EPYC)."]}